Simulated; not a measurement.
{"material": "amorphous Fe₆₄P₂₀Ta₁₆", "nominal_atomic_percent": {"Fe": 64.0, "P": 20.0, "Ta": 16.0}, "how_its_cells_were_made": "The learned potential PET-OMat-S 1.0 cooled 4 melts of about 100 atoms (starting temperature 2000 to 2100 K) at 22 to 23 K/ps, with its pressure corrected to DFT's, to 45% of their starting temperature, and then to 300 K in a few ps. VASP, in r²SCAN at one k-point, with collinear spin from a ferromagnetic start, then relaxed each glass's atoms and volume at 0 K. So fast a quench leaves more disorder than a real glass has, and the composition may really crystallise or unmix.", "cell": "Number 3 of 4. One cell's values scatter about the glass's.", "atoms_in_the_cell": {"Fe": 64, "P": 20, "Ta": 16}, "structure": {"method": "A learned potential's quench, relaxed in r²SCAN by VASP.", "cubic_cell_side_angstrom": 10.841, "positions_angstrom": {"Fe": [[2.78, 2.6, 2.38], [9.07, 8.17, 9.61], [5.33, 10.25, 10.13], [2.37, 2.09, 8.96], [5.02, 2.84, 1.87], [9.81, 9.21, 1.44], [5.95, 6.43, 6.95], [9.66, 4.31, 7.01], [5.88, 3.79, 10.55], [5.87, 1.51, 5.47], [2.65, 6.61, 0.8], [1.37, 10.62, 9.77], [10.7, 10.72, 3.21], [3.71, 1.74, 6.68], [7.52, 9.59, 0.84], [7.77, 7.17, 0.62], [9.93, 10.32, 7.77], [10.39, 1.45, 9.53], [8.17, 2.03, 7.68], [2.95, 8.75, 10.24], [6.16, 4.04, 3.8], [6.05, 8.36, 2.89], [3.75, 4.77, 2.92], [7.61, 0.24, 6.45], [5.23, 7.97, 0.43], [3.41, 9.11, 1.73], [10.69, 3.34, 4.95], [0.4, 2.31, 2.7], [6.99, 1.85, 3.33], [4.35, 6.16, 9.85], [3.88, 8.44, 4.25], [3.47, 10.72, 8.62], [1.91, 9.57, 3.66], [2.14, 3.99, 4.49], [0.59, 8.17, 10.3], [0.91, 4.01, 8.79], [7.97, 2.46, 10.21], [8.17, 4.85, 0.28], [3.36, 9.99, 6.15], [0.58, 9.93, 5.68], [5.57, 10.75, 7.52], [6.4, 1.18, 0.6], [10.29, 3.58, 0.38], [5.38, 6.36, 4.49], [7.63, 5.96, 3.09], [7.44, 4.23, 8.31], [3.21, 4.37, 7.7], [1.24, 2.05, 0.38], [9.74, 5.77, 9.63], [10.27, 8.01, 6.46], [8.21, 2.98, 5.44], [5.57, 3.92, 6.32], [6.76, 6.33, 9.38], [2.06, 6.77, 3.35], [1.43, 0.5, 7.37], [2.22, 6.41, 8.91], [7.79, 7.55, 4.97], [1.35, 4.45, 1.92], [9.46, 5.69, 5.05], [9.82, 0.8, 5.62], [10.6, 2.2, 7.28], [3.63, 7.35, 6.4], [7.56, 8.72, 7.51], [1.8, 8.8, 7.88]], "P": [[1.04, 5.29, 10.68], [0.13, 7.13, 8.3], [8.88, 9.45, 5.65], [9.25, 1.66, 3.69], [10.02, 10.19, 10.29], [7.2, 3.14, 1.45], [0.3, 5.39, 3.72], [1.98, 0.51, 2.28], [5.24, 4.57, 8.57], [9.49, 3.5, 9.04], [1.79, 8.08, 5.41], [4.18, 7.05, 2.52], [5.5, 10.17, 1.59], [3.7, 5.29, 5.59], [4.24, 2.68, 4.23], [1.65, 3.07, 6.66], [8.33, 7.99, 2.6], [6.84, 8.56, 9.71], [7.33, 5.21, 5.39], [1.11, 8.35, 1.73]], "Ta": [[10.46, 8.04, 3.91], [7.87, 10.27, 3.54], [4.36, 0.27, 3.5], [10.28, 6.4, 1.47], [5.77, 5.57, 1.41], [4.73, 8.37, 8.34], [9.12, 3.98, 2.77], [5.35, 1.98, 8.86], [3.3, 3.87, 10.76], [1.12, 5.79, 6.24], [9.16, 1.04, 1.19], [3.59, 0.83, 0.35], [5.87, 9.15, 5.56], [7.77, 0.06, 9.3], [1.82, 1.26, 4.79], [8.61, 6.47, 7.39]]}}, "density": {"method": "The volume that VASP's r²SCAN gave after the learned potential's quench.", "known_error": "Against 31 measured amorphous metals it was 3% high on average, and its root-mean-square error in a change was 9%.", "g_per_cm3": 9.24}}